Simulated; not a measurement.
{"defect": "interstitial H", "stack": "monoclinic HfO₂(010) between Mo(110) electrodes", "series": ["Interstitial H, in a stack of monoclinic HfO₂(010) between Mo(110) electrodes, by its depth"], "model": "The clean cell has 243 atoms and an area of 107 Å², with sides of 10.6 and 10.2 Å. It repeats the electrode and the oxide with no vacuum, so it's a shorted capacitor with two interfaces, whose outer planes of metal are 21.0 Å apart. The electrode is 5 atomic planes of bcc Mo(110). It's strained by +2.5% and −1.0% in the plane, to fit the oxide, which has r²SCAN's lattice. The oxide has its exact formula, with no further oxygen for the electrode. From interface 1 to 2, its planes of 8 cations have 8, 16, 16, 16, 16, 16, 16 and 8 O atoms before, between and after them. The learned potential PET-MAD annealed its faces from 2200 K, with springs that kept the electrode whole and the layers from mixing. r²SCAN took the lowest of 3 such stacks, tried 14 local disturbances on it (none of the last round lowered it by over 0.06 eV), and relaxed its atoms and period. It is one model, and a real interface has many structures.", "method": "Plane-wave PAW DFT, with waves that fade out about a cutoff of 510 eV and end at 561, a shifted 2×2×1 k-mesh and 0.2 eV of Gaussian smearing, extrapolated to none. The meta-GGA r²SCAN and the screened hybrid HSE06 each relaxed all the atoms, and the meta-GGA LAK is a single point on r²SCAN's structures. Each functional's last run had a search for lower electronic states, and a free spin unless a note says otherwise. A hybrid gives the oxide the widest gap of these, and is the least suited to the metal. The learned potential PET-MAD relaxed 26 starts at this site. r²SCAN relaxed 3 of the resulting forms, and then the lowest with its ions moved as for a higher and a lower charge. HSE06 began from r²SCAN's lowest, from any near rival of another charge, and with those moves if a level lay near the Fermi level. Before r²SCAN's lowest form was chosen, another learned potential relaxed 64 distortions of the best so far, and r²SCAN relaxed 3 of the new forms that it gave. The lattice is the clean stack's. Every formation energy includes r²SCAN's step to a 4×4×1 mesh, which is −0.06 eV. The oxide's band edges are its bulk's in the same functional, lined up by the potential at its inner atoms. The cell is neutral, so any charge on the defect comes from the electrodes, whose Fermi level sets it. Every value is for this cell's 9.4 × 10¹³ defects per cm², with no correction to a lone defect. Inside the oxide that density favours smaller charges, lowers a positive defect's levels and raises a negative one's. No value has vibrations or temperature.", "known_errors": "Against 10 measured barriers for electrons, in stacks with stoichiometric interfaces, HSE06 was 1.34 eV off on average (42% of their size), mostly too low. That failed our check, as it did no better between like cases than predicting no change. Against 8 measured barriers for electrons, in stacks with oxidised interfaces, HSE06 was 0.80 eV off on average (25% of their size), mostly too low. That failed our check, as it did no better between like cases than predicting no change. A defect's shift of the barrier had the measured sign in 9 of 9 cases in HSE06, as a median over sites, though 7 of those medians were under 0.1 eV. No formation energy or size of a shift was checked. Where this model's barriers differ from a real gate's, a defect inside the oxide can take another charge there, and its energy differs by about its charge times that. In r²SCAN, doubling the cell's area (at one k-point) lowered the formation energies of charged defects inside the oxide by 0.07 to 0.21 eV in HfO₂ (four cases, averaging 3.5% of their mean size) and by 0.4 to 0.5 eV in SiO₂ (three, 23%). It moved two in amorphous Al₂O₃ by −0.1 and +0.7 eV, the second of which had rebuilt the small cell's glass, and two at an interface by up to 0.06 eV. A harder search, from other random starts, agreed within 0.02 eV in 22 of 23 sampled cases, and lowered one O vacancy in a glass by 1.4 eV (23%). Both used only PET-MAD. Further starts from another learned potential lowered 5 of 50 cases by over 0.1 eV, by a median of 0.4 eV (19%) and up to 4.8, and the method says whether this case had those. No search annealed, so a lower form can still be missed, above all in a glass.", "notes": ["Only places within 3 to 4 Å of one void were tried."], "conventions": "A formation energy exchanges atoms with H₂ molecules. Edges and peaks count from the Fermi level, and the near atoms' places from the defect, with z rising through the oxide from interface 1 to 2. The barrier runs from the Fermi level to the oxide's conduction edge, and HSE06's is for its own relaxed stack. The bands' shift fades towards a far electrode because the two are shorted. The barrier's shift follows that of the bands back to the nearer interface, and a positive one raises the electrode's effective work function. A peak is one in the density of Kohn–Sham states on the oxide's atoms near the defect, between −5 and +2.8 eV, and isn't a charge transition level. An orbital of both spins that lay wholly on those atoms would count as two states.", "formation_energy_eV": {"HSE06": 0.41, "LAK": 0.47, "r²SCAN": 0.42}, "other_charge_states_found_eV_higher": {"LAK": {"−1": 0.48}, "r²SCAN": {"−1": 0.45}}, "electron_barrier_of_the_clean_interface_eV": {"HSE06": 1.46, "LAK": 1.26, "r²SCAN": 1.12}, "shift_of_that_barrier_eV": {"HSE06": -0.1, "LAK": -0.09, "r²SCAN": -0.08}, "agreement_of_the_functionals": {"formation_energy": "the same sign in all, with a spread of 0.06 eV, or 14% of its mean size", "shift_of_the_barrier": "the same sign in all, with a spread of 0.02 eV, or 22% of its mean size"}, "relaxed_structure": {"HSE06": {"bonds_angstrom": {"H244": {"Hf108": 2.17, "Hf84": 2.17, "Hf88": 2.2}}, "new_bonds_between_host_atoms_angstrom": {"Mo63–O92": 2.26, "Mo67–O92": 2.27, "Mo72–O92": 2.18, "Hf86–O92": 2.27, "Hf89–O92": 2.09}, "broken_bonds_angstrom": {"Hf84–O92": 4.77, "Hf88–O92": 4.54, "O92–Hf108": 4.13}, "largest_move_of_a_host_atom_angstrom": {"within 5 Å": 3.66, "beyond": 0.2}, "near_atoms_angstrom": {"H244": [0.0, 0.0, 0.0], "Hf108": [0.88, -1.1, 1.65], "Hf84": [-0.3, 1.9, -1.01], "Hf88": [-1.76, -1.16, -0.62], "O80": [-1.81, 0.64, -1.47], "O102": [-0.57, -2.24, 0.7], "O105": [2.53, 0.04, 0.87], "O104": [-2.62, -0.02, 0.93], "O116": [0.76, 0.7, 2.6], "O97": [1.1, 2.67, 0.51], "O100": [-1.52, 2.69, 0.53], "O77": [-0.26, -2.48, -2.04], "O99": [2.14, -2.4, 0.44], "O79": [1.37, 2.66, -1.98], "Hf113": [2.53, 1.78, 2.01], "O120": [-0.4, -1.91, 3.16], "O92": [2.48, -1.82, -2.09]}}, "r²SCAN": {"bonds_angstrom": {"H244": {"Hf108": 2.15, "Hf84": 2.18, "Hf88": 2.2}}, "new_bonds_between_host_atoms_angstrom": {"Mo63–O92": 2.26, "Mo67–O92": 2.27, "Mo72–O92": 2.19, "Hf86–O92": 2.27, "Hf89–O92": 2.08}, "broken_bonds_angstrom": {"Hf84–O92": 4.73, "Hf86–O102": 2.91, "Hf88–O92": 4.49, "O92–Hf108": 4.09}, "largest_move_of_a_host_atom_angstrom": {"within 5 Å": 3.59, "beyond": 0.2}}}, "other_minima_without_the_electronic_search": {"HSE06": [{"eV_higher": 0.5, "bonded_to": "two Hf"}], "r²SCAN": [{"eV_higher": 0.45, "bonded_to": "two Hf"}, {"eV_higher": 0.63, "bonded_to": "one O"}, {"eV_higher": 0.8, "bonded_to": "three Hf"}, {"eV_higher": 1.11, "bonded_to": "one O"}]}, "electrons": {"HSE06": {"oxide_edges_nearest_the_defect_in_the_clean_stack_eV": {"valence": -4.21, "conduction": 1.47}, "those_edges_as_the_layer_of_defects_shifts_them_eV": {"valence": -4.25, "conduction": 1.43}, "peaks_that_it_adds_in_that_gap": "none found", "bader_electrons_gained_by_the_electrode": -0.8, "bader_charges": {"H244": -0.64, "Hf108": 2.73, "Hf84": 2.2, "Hf88": 2.65}, "their_changes_from_the_clean_stack": {"Hf108": -0.05, "Hf84": -0.24, "Hf88": -0.06}, "spin_on_the_near_atoms_muB": 0.0, "shift_of_the_oxide's_bands_eV_by_distance_from_that_interface": {"5 Å": -0.04, "8 Å": -0.06, "11 Å": -0.05, "14 Å": -0.04, "17 Å": -0.02}}, "LAK": {"oxide_edges_nearest_the_defect_in_the_clean_stack_eV": {"valence": -3.54, "conduction": 1.27}, "those_edges_as_the_layer_of_defects_shifts_them_eV": {"valence": -3.59, "conduction": 1.21}, "peaks_that_it_adds_in_that_gap": "none found", "bader_electrons_gained_by_the_electrode": -0.78, "bader_charges": {"H244": -0.67, "Hf108": 2.74, "Hf84": 2.21, "Hf88": 2.68}, "their_changes_from_the_clean_stack": {"Hf108": -0.04, "Hf84": -0.25, "Hf88": -0.04}, "spin_on_the_near_atoms_muB": 0.0, "shift_of_the_oxide's_bands_eV_by_distance_from_that_interface": {"5 Å": -0.05, "8 Å": -0.05, "11 Å": -0.04, "14 Å": -0.02, "17 Å": -0.01}}, "r²SCAN": {"oxide_edges_nearest_the_defect_in_the_clean_stack_eV": {"valence": -3.46, "conduction": 1.12}, "those_edges_as_the_layer_of_defects_shifts_them_eV": {"valence": -3.51, "conduction": 1.07}, "peaks_that_it_adds_in_that_gap": "none found", "bader_electrons_gained_by_the_electrode": -0.76, "bader_charges": {"H244": -0.65, "Hf108": 2.69, "Hf84": 2.15, "Hf88": 2.62}, "their_changes_from_the_clean_stack": {"Hf108": -0.05, "Hf84": -0.25, "Hf88": -0.05}, "spin_on_the_near_atoms_muB": 0.0, "shift_of_the_oxide's_bands_eV_by_distance_from_that_interface": {"5 Å": -0.05, "8 Å": -0.05, "11 Å": -0.04, "14 Å": -0.02, "17 Å": -0.01}}}, "run_times": ["search of the defect's forms with the learned potential PET-MAD (244 atoms): 240 s on 16 vCPUs (AMD EPYC).", "relaxation with r²SCAN (243 atoms): 127 s on 16 vCPUs (AMD EPYC).", "single point with r²SCAN, 5 runs (243 to 244 atoms): 264 to 2,755 s each on 32 vCPUs (AMD EPYC, AMD EPYC 9755, Intel Xeon).", "relaxation with r²SCAN, 8 runs (244 atoms): 491 to 1,534 s each on 32 vCPUs (AMD EPYC, AMD EPYC 9755, Intel Xeon).", "relaxations with a learned potential, and not DFT (244 atoms): 11 s on one shared H100.", "single point with HSE06, 2 runs (243 atoms): 216 to 222 s each on one H200.", "relaxation with HSE06 (243 atoms): 44 s on one H100.", "relaxation with HSE06, 2 runs (244 atoms): 1,660 to 2,868 s each on 60 vCPUs (AMD EPYC, Intel Xeon).", "run in the DFT code that needed a larger machine (244 atoms): 4,605 s on 60 vCPUs (AMD EPYC).", "single point with HSE06 (244 atoms): 284 s on one H100.", "single point with LAK, 3 runs (243 to 244 atoms): 887 to 3,103 s each on 32 vCPUs (AMD EPYC, AMD EPYC 9755)."]}